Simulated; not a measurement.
{"fragment": "SiH2CH3", "formula": "SiCH5", "face": "NiSi₂(111)", "about": "Part of a network of reactions for the thermal atomic layer deposition of NiSi2 on itself. The slab was cut from the crystal at rev-vdW-DF2's lattice (a = 5.437 Å), and is 10.9 Å thick, with its lowest 50% of atoms held and Si outermost. In rev-vdW-DF2 it had the lowest surface energy of 18 endings of 9 low-index faces that aren't polar, each in its smallest cell, at chemical potentials midway between those of the film's equilibria with its two neighbouring solids. In rev-vdW-DF2's tests of this slab with Cl, CO and an adatom, a finer k-mesh than the energies' moved an energy of adsorption by up to 0.02 eV (2.5%), a wider cell (where the site was the same) by 0.009 eV (1.1%), and more held layers by 0.01 eV (1.2%), where the percentages are of those energies' mean size.", "method": "Plane-wave PAW DFT. rev-vdW-DF2 made the structures and vibrations, from starts that learned potentials proposed, and r²SCAN+rVV10, optB88-vdW and RPBE are single points on those structures. optB88-vdW is close kin to rev-vdW-DF2, so their agreement shows little, and RPBE has no dispersion, so it binds large fragments too weakly. A star marks what is adsorbed. Each fragment is alone in its cell on a clean face, where a film that grows is crowded and rough. Energies are electronic, with no zero-point energy unless they say so. The slab is Ni36Si72, with its lowest 54 atoms held, in a cell of 1.15 nm² by 27.5 Å, with a dipole correction. Its k-mesh is 2×2 shifted for structures and 3×3 shifted for energies, which are extrapolated from a Gaussian smearing of 0.2 eV. Each energy had a search for lower electronic states. rev-vdW-DF2's also tested for a magnet, and the other methods have spin only where it found one. Free molecules and solids were relaxed in rev-vdW-DF2 too, in cells and meshes of their own, and each method has one cutoff for them and the slab. Atoms count as bonded within 1.22 times the sum of their covalent radii plus 0.1 Å, and hollows of different stacking aren't told apart. Wavenumbers are with the slab held still, so by the reduced mass the stretch of a bond to one of its atoms is too low, by up to about half where that atom is much the lighter.", "search": "The learned potential PET-MAD relaxed 40 starts, which were made by docking it at random sites. It then tried 16 changes to the lowest. Another learned potential relaxed 96 more starts. DFT relaxed 2 of the proposed structures.", "known_errors": ["Against 9 binding energies of H, O and small molecules on Ru, Rh and Ir, derived from measurements, the mean absolute error was 0.33 eV (29% of the mean size) in rev-vdW-DF2, 0.49 (43%) in r²SCAN+rVV10, 0.33 (29%) in optB88-vdW and 0.29 (25%) in RPBE. In rev-vdW-DF2, all of them were too strong. RPBE's error is mostly that of NH₃ and two alkanes, which it binds too weakly or not at all. In rev-vdW-DF2, 7 differences between them of over 0.2 eV (0.61 on average) were 25% off, and 100% had the right sign. So rev-vdW-DF2 missed our pass mark (0.2 eV and 25%, with differences under 50% off and 85% right in sign). Trends between faces are barely tested. No measured case had a halogen, a precursor or a large ligand, or was on Mo or a compound.", "A random 75 early fragments were searched again, about three times as hard and from another seed. In rev-vdW-DF2 that found a state over 0.1 eV lower (3% of a mean formation energy) in 6 of them, by at most 0.8 eV. The larger ones among them had had about 50 to 65 starts on PET-MAD, where later ones have 112."], "formation_energy_eV": {"reaction": "CH4(g) + SiH4(g) → SiH2CH3* + 1.5 H2(g)", "rev-vdW-DF2": -0.49, "r²SCAN+rVV10": -0.58, "optB88-vdW": -0.53, "RPBE": 0.07, "range": "0.65 eV, 156% of their mean size (0.09 eV without RPBE)", "signs": "differ, but only by RPBE's"}, "in_rev-vdW-DF2": {"bonded": "Si to 1 Si", "bonds_to_the_slab_Å": {"Si5–Si(s)": [2.35]}, "own_bonds_Å": {"C1–H2": 1.1, "C1–H3": 1.1, "C1–H4": 1.1, "C1–Si5": 1.88, "Si5–H6": 1.5, "Si5–H7": 1.5}, "bader_charge_e": 0.17, "bader_charges_e": {"C1": -0.72, "H2": 0.02, "H3": 0.02, "H4": 0.02, "Si5": 2.13, "H6": -0.65, "H7": -0.65}, "work_function_eV": {"clean": 4.74, "with_it": 4.54}, "largest_move_of_a_slab_atom_Å": 0.05, "wavenumbers_cm-1": "48 58 75 147 149 281 416 578 642 684 829 855 889 1233 1401 1403 2108 2119 2942 3016 3018", "poses_and_their_eV_above_it_on_the_structures_mesh": [["Si to 1 Si", 0.0], ["Si to 1 Ni and 1 Si", 0.56]], "structure_Å": "C1 0.00 0.00 3.16; H2 -0.89 0.58 2.87; H3 0.90 0.57 2.87; H4 0.00 -0.11 4.26; Si5 -0.01 -1.69 2.34; H6 -1.23 -2.47 2.71; H7 1.20 -2.48 2.72; Si(s) 0.00 -1.56 -0.01"}, "run_times": ["a search for a fragment's poses with the learned potential PET-MAD (115 atoms): 295 s on 16 vCPUs (AMD EPYC).", "relaxations with a learned potential, and not DFT (115 atoms): 16 s on one shared H100.", "rev-vdW-DF2 relaxation of a slab, 3 runs (108 to 115 atoms): 33 to 93 s each on 16 vCPUs (AMD EPYC).", "rev-vdW-DF2 single point on a slab, with a search for lower electronic states, 3 runs (108 to 115 atoms): 26 to 460 s each on 16 vCPUs (AMD EPYC).", "r²SCAN+rVV10 single point on a slab, with a search for lower electronic states, 2 runs (108 to 115 atoms): 128 to 155 s each on 16 vCPUs (AMD EPYC).", "optB88-vdW single point on a slab, with a search for lower electronic states, 2 runs (108 to 115 atoms): 47 to 58 s each on 16 vCPUs (AMD EPYC).", "RPBE single point on a slab, with a search for lower electronic states, 2 runs (108 to 115 atoms): 34 to 45 s each on 16 vCPUs (AMD EPYC).", "rev-vdW-DF2 force constants of an adsorbate by finite differences in the DFT code, 2 runs (115 atoms): 239 to 392 s each on 16 vCPUs (AMD EPYC)."]}